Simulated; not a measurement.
{"formula": "Cs2PaI6", "space_group": "Fm-3m", "property": "refractive index and optical absorption", "method": {"name": "r²SCAN+rVV10 by independent particles, moved to HSE06's gap, without excitons, local fields, phonons or spin–orbit coupling", "program": "dft", "known_error": "We have no test on magnets, and in our tests on 54 other crystals with direct gaps over 1.2 eV, it missed the refractive index measured below the gap by 3% on average."}, "notes": ["Spin–orbit coupling, which is left out, splits a partly filled f shell, and may change the gap and this spectrum markedly.", "The onsets share the error of HSE06's gap. We have no test on such magnets, and in our tests on four magnetic dioxides of actinides HSE06 missed the measured gap by 0.3 eV on average.", "The remaining notes are on the crystal's structure and ground state.", "Few compounds of Pa have been made, so a missing competing phase is likelier than usual.", "A partly filled 5f shell has several states in r²SCAN, and a calculation can end in one that is up to 0.1 eV per atom above the lowest, with another gap and another ranking of the magnetic orders.", "r²SCAN puts the filled 5f levels of protactinium too high and the empty ones too low, so the real gap may be much wider than r²SCAN's, as it was by 1.5 to 2 eV in our tests of three dioxides.", "With spin–orbit coupling a gap in r²SCAN+rVV10 is usually too narrow, so it needn't be nearer the real one than the gap without.", "r²SCAN+rVV10 can choose the wrong magnetic order, or give one to a crystal that really has none."], "caution": "Some of these results are doubtful; see the notes after them.", "structure": {"cell": {"a": 11.871}, "sites": [["Cs", "8c", 0.25, 0.25, 0.25], ["Pa", "4a", 0, 0, 0], ["I", "24e", 0.2545, 0, 0]], "relaxed_in": "r²SCAN+rVV10", "starting_structure": "a calculated one from the Open Quantum Materials Database"}, "values": {"refractive_index_at_long_wavelengths": 1.87, "electronic_permittivity": 3.51, "refractive_index_at_589_nm": 1.92, "abbe_number": 28, "onset_of_direct_absorption_at_1_per_μm_eV": 4.14, "onset_above_band_gap_eV": 0.98, "onset_of_direct_absorption_at_10_per_μm_eV": 5.13, "direct_absorption_at_589_nm_per_μm": 0, "efficiency_of_an_ideal_solar_cell_0.5_μm_thick_by_direct_absorption_percent": 0.1}, "ground_state": {"method": "r²SCAN+rVV10", "program": "dft", "energy_above_hull_meV_per_atom": 0, "magnetic_order": "antiferromagnetic"}, "notes_on_the_results": {"notes": ["Every transition is moved up by 2.02 eV, which makes the least direct gap 3.16 eV, as in HSE06. That is also its band gap.", "The transition across r²SCAN+rVV10's least direct gap is forbidden or nearly so: its Kane energy 2|p|²/m is under 0.01 eV. No transition at that point up to 3.0 eV higher has a mean Kane energy of 1 eV.", "Direct absorption that is under 1 per μm, but can still matter in a thick piece, begins at the least direct gap of 3.16 eV.", "The polarisations' onsets lie close together: their spread, from where one reaches 1 per μm to where all do, is 0.04 eV.", "Up to 10 eV, the mean ε₂, smoothed by 0.1 eV, has peaks of 0.22 at 4.3 eV, 4.1 at 6.5 eV and 6.1 at 9.4 eV.", "Sunlight (AM1.5G) offers 1.2 mA/cm² above the band gap of 3.16 eV, of which a film 500 nm thick on a mirror, with no reflection at its front, absorbs 0.0. With only the radiative loss of a perfect absorber with that gap, a film's efficiency would be 0.1%. That is as uncertain as the absorption near the edge.", "The shift exceeds the gap that it corrects, so the strength of the absorption near the edge is uncertain. Where that absorption is strong, the index is uncertain too, even at long wavelengths. In a magnet one shift for all transitions is crude, and those within an ion's own shell, which colour many such crystals, are missing. With Pa, spin–orbit coupling could lower the edge by anything from almost nothing to about 1.2 eV, and no value from this spectrum is corrected for that. If p, d or f levels of Pa and I form a band edge, spin–orbit coupling mixes them, which can brighten a weak or forbidden transition, though not one that parity forbids. r²SCAN+rVV10 misplaces the f levels of Pa, so the transitions from or to them are unreliable.", "The order of its spins splits polarisations that the given structure makes alike, so the spread of the onsets is unsure, and the birefringence may owe something to that order.", "The remaining notes are on the crystal's structure and ground state.", "The crystal's relaxation began in space group I4/mmm with 9 atoms in the primitive cell, and ended within 0.03 Å of the higher symmetry of space group Fm-3m.", "The ground state's moments on protactinium are the spins alone, without the orbital moments that spin–orbit coupling brings. The real moments on protactinium, and their order, may be quite different, or they may vanish.", "The spins lie 8.4 Å or more apart and hardly couple, so they would be paramagnetic at all but the lowest temperatures.", "The ground state's band edges weren't searched for again with spin–orbit coupling, so its gap with that may be too wide."]}, "run_times": {"this_property": ["HSE06 single point with band energies, 2 runs (18 atoms, 8 k-points, bands at 3 k-points, spin-polarised): 5.1 to 6.3 min each on 32 vCPUs (Intel Xeon).", "PBEsol+U single point, 2 runs (18 atoms, 4 k-points, spin-polarised): 17 to 37 s each on 4 vCPUs (Intel Xeon).", "PBEsol+U search for the lowest filling of the orbitals (18 atoms, 4 k-points, spin-polarised, light settings): 25 s on 4 vCPUs (Intel Xeon).", "r²SCAN+rVV10 single point with independent-particle optics, stopped by an error (18 atoms, 64 k-points, 160 empty bands, spin-polarised): 2.1 min on 16 vCPUs (Intel Xeon).", "r²SCAN+rVV10 single point with independent-particle optics, 2 runs (18 atoms, 64 k-points, spin-polarised): 40 s (1 k-point for the optics, 58 empty bands) and 27 min (160 empty bands, k·p interpolation between the k-points) on 16 vCPUs.", "Together these used 14 vCPU-hours."]}}